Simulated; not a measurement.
{"formula": "Tb(CH3ON)2(HCO2)3", "space_group": "C2", "property": "a calculation that gave no result", "of": {"calculation": "a search for hops corrected by DFT", "settings": {"ion": "Tb", "by": "vacancy", "directions": 1}}, "method": {"name": "a search for hops corrected by DFT, for the crystal as relaxed in r²SCAN", "program": "UPET 0.3.1, and our DFT code"}, "notes": ["The remaining notes are on the crystal's structure and ground state.", "Another structure of this formula may hold other molecules, as an isomer does, and then isn't a form of the same compound.", "Tb is calculated as trivalent, with its 4f electrons held in the core, so their moment and levels are left out. Its PAW file is pslibrary's, regenerated with an added f projector that was set by agreement with VASP.", "Tb's filled 4f level can really lie above the anions' bands, and narrow the gap greatly.", "The gap in r²SCAN is usually too narrow, unless a real 4f level lies inside it."], "caution": "The crystal's structure or ground state is in some doubt; see the notes after the results.", "structure": {"cell": {"a": 11.339, "b": 7.078, "c": 6.542, "beta": 109}, "sites": [["N", "4c", 0.1506, 0, 0.9709], ["H", "2a", 0, 0.3987, 0], ["H", "4c", 0.0128, 0.0217, 0.6829], ["H", "4c", 0.1245, 0.8637, 0.9758], ["H", "4c", 0.1883, 0.8549, 0.393], ["H", "4c", 0.2184, 0.0591, 0.0978], ["Tb", "2b", 0, 0.4824, 0.5], ["C", "2a", 0, 0.553, 0], ["C", "4c", 0.089, 0.0992, 0.7998], ["C", "4c", 0.2395, 0.7813, 0.5446], ["O", "4c", 0.004, 0.6366, 0.8321], ["O", "4c", 0.1123, 0.2663, 0.7673], ["O", "4c", 0.1469, 0.3131, 0.3706], ["O", "4c", 0.177, 0.67, 0.6205]], "relaxed_in": "r²SCAN", "starting_structure": "a measured one from the Crystallography Open Database"}, "ground_state": {"method": "r²SCAN", "program": "our DFT code", "energy_above_hull_meV_per_atom": 122, "magnetic_order_without_4f_moments": "none"}, "notes_on_the_results": {"notes": ["No barrier is given for Tb by vacancies, since DFT didn't settle the saddle in 10 steps from the learned potential's structure. The search ran in the learned potential PET-OMat, in a supercell of 100 atoms that repeats every 9.6 Å, with the crystal's lattice held. The vacancy is made by removing Tb³⁺, against a uniform background charge. A real vacancy may take a lower charge than that. As the potential relaxes it in this supercell, without DFT, the vacancy is on a single site (3 atoms of H and O have moved up to 1.5 Å). Energies are counted from the vacancy's lowest form, and the potential's values, in the same supercell, are in brackets. Those values and all of the potential's other figures below come from structures that the potential relaxed and DFT didn't. The hop calculated in r²SCAN is one of 6.68 Å along ⟨110⟩, with its saddle at 2.03 eV (1.79). DFT's steps broke off before they had settled the saddle at 2.03 eV, so that energy is only the last step's, and is no result. The potential's own energies, on structures that it relaxed and DFT didn't, give 1.79 eV in this supercell. Taken as they stand, DFT's give a path in the ab plane at 2.03 eV. That figure comes from a run that broke down, so it is no result. In the supercell the potential has 1.79 eV for the saddle that limits its own easiest path, and on the same structures, with no atom moved, a second potential, MACE-MPA-0, has 1.98 eV.", "The remaining notes are on the crystal's structure and ground state.", "Another structure of this formula, a measured one (COD 1562662) in space group C222_1, lies 6 meV per atom below the crystal."]}, "run_times": {"this_calculation": ["The learned potential PET-OMat, relaxations and nudged elastic bands for a vacancy's hops, then single points of the smaller cell in MACE-MPA-0 (99 atoms, at least 1 path, minima and saddles relaxed again with 299 atoms): 2.9 h on 16 vCPUs (AMD EPYC).", "The learned potential PET-OMat, finite-difference Hessian to precondition DFT's steps, 2 runs (99 atoms): 63 to 87 s each on 4 vCPUs.", "Our DFT code, r²SCAN single point, 15 runs (99 atoms, 1 k-point, charged cell): 12 to 33 s each on 4 vCPUs, summing to 5.9 min.", "Together these used 47 vCPU-hours."]}}